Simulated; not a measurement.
{"material": "amorphous HfTiO₄ on GaN", "family": "amorphous insulators on GaN and silicon carbide", "design": {"channel": "GaN", "host": "Ti", "guest": "Hf", "share": 0.5, "nitrogen": 0}, "what": "one periodic stack of amorphous HfTiO₄ and GaN(0001), with two interfaces", "formula": "Ga120Hf18Ti18H18N120O81", "method": "Quenched from the melt with the learned potential PET-MAD, and partly relaxed in r²SCAN with the channel's inner planes held. The barriers use this stack's line-up, HSE06 edges for the channel, and dielectric-dependent PBE0 edges for the vibrating glass. The channel is two mirrored halves, whose backs are capped with hydrogen and face each other across a gap.", "check_against_measurements": {"summary": "Barriers for holes were compared with 18 photoemission values from three groups, mostly of simple oxides on GaN. A change of insulator within one group's values was 0.63 eV off, against 1.03 eV for predicting no change, but among the metal oxides alone it was hardly better than predicting no change. Barriers for electrons failed the same check (1.6 eV off, no better than no change), and oxynitrides, the interface's own dipole and the other properties are unchecked.", "properties": {"barrier for holes": {"bar": "missed, with an error in a change of 0.63 eV, where 0.5 was allowed and predicting no change gives 1.03", "least_change_taken_as_resolved": "0.65 eV"}}, "failed": {"barrier for electrons": "an error in a change of 1.63 eV, against a bar of 0.50 and 1.60 for predicting no change"}}, "known_limit": "Against 12 measured cases on GaN and SiC, ten of this method's conduction edges were within about 0.8 eV, as often high as low. MgO's was about 3 eV too low, and that of an oxide of Al and Ti 1.5 eV too high. So a change in the barrier for electrons between insulators was no better than predicting none.", "caveats": ["By our own rule, a cell is partly crystallised if its cations' strongest Bragg peak is over half a perfect crystal's. Glassy ones have 0.15 to 0.4 of it, and some lie between.", "The hybrid's gaps of these glasses can miss those of real films by about 2 eV either way. Silica's is 9.9 eV against a measured 8.9 (Afanas'ev and Stesmans, 2000), and MgO's barriers on GaN are 2.3 eV for holes and 0.1 for electrons, against a measured 1.2 and 2.8 (Supardan and colleagues, 2019)."], "against_photoemission": "This very pair wasn't compared. In the check's HfO₂ on GaN, the barrier for holes is 0.31 eV above the median of 2 series of measurements (whose values span 1.3 eV). In the check's TiO₂ on GaN, the insulator's conduction edge over the channel's valence edge is 0.53 eV above one group's measured value, and the barrier for holes is 0.34 eV above one group's measured value. This design may miss by another amount.", "quench_ps": 13.8, "partly_crystallised": false, "strongest_bragg_peak_of_the_cations": 0.276, "barriers_ev": {"electrons": 1.1, "holes": 0.873}, "r2scan_gap_at_one_k_point_ev": 2.411, "largest_force_left_ev_angstrom": 0.173, "structure_from_learned_potential": {"lattice_angstrom": [[9.567, 5.524, 0.0], [-9.567, 5.524, 0.0], [0.0, 0.0, 46.226]], "sites_fractional": [["Ga", 0.9985, 0.4981, 0.6065], ["Ga", 0.1649, 0.8295, 0.607], ["Ga", 0.0029, 0.9987, 0.6052], ["Ga", 0.1674, 0.3312, 0.6052], ["Ga", 0.3327, 0.6665, 0.6085], ["Ga", 0.3342, 0.165, 0.6058], ["Ga", 0.4976, 0.4972, 0.6072], ["Ga", 0.6665, 0.8291, 0.6055], ["Ga", 0.4998, 0.9955, 0.6075], ["Ga", 0.6643, 0.3291, 0.6063], ["Ga", 0.8308, 0.6616, 0.6076], ["Ga", 0.8314, 0.1615, 0.6053], ["N", 0.1663, 0.6624, 0.593], ["N", 0.3331, 0.9962, 0.5934], ["N", 0.1664, 0.1651, 0.5918], ["N", 0.3327, 0.5002, 0.5933], ["N", 0.4994, 0.8282, 0.593], ["N", 0.5001, 0.3333, 0.5928], ["N", 0.6659, 0.6621, 0.593], ["N", 0.8333, 0.9957, 0.5922], ["N", 0.6652, 0.1623, 0.5929], ["N", 0.8333, 0.498, 0.5929], ["N", 0.9969, 0.8287, 0.5934], ["N", 0.9985, 0.3313, 0.593], ["Ga", 0.167, 0.666, 0.551], ["Ga", 0.3334, 0.9992, 0.5511], ["Ga", 0.1668, 0.1666, 0.5501], ["Ga", 0.3338, 0.501, 0.551], ["Ga", 0.4994, 0.8322, 0.5509], ["Ga", 0.5001, 0.3339, 0.5508], ["Ga", 0.6667, 0.6658, 0.5509], ["Ga", 0.8334, 0.9993, 0.5503], ["Ga", 0.6661, 0.1659, 0.5508], ["Ga", 0.8336, 0.5001, 0.5508], ["Ga", 0.9994, 0.8321, 0.551], ["Ga", 0.9999, 0.3335, 0.5507], ["N", 0.0, 0.5, 0.5369], ["N", 0.1667, 0.8333, 0.5369], ["N", 0.0, 0.0, 0.5369], ["N", 0.1667, 0.3333, 0.5369], ["N", 0.3333, 0.6667, 0.5369], ["N", 0.3333, 0.1667, 0.5369], ["N", 0.5, 0.5, 0.5369], ["N", 0.6667, 0.8333, 0.5369], ["N", 0.5, 0.0, 0.5369], ["N", 0.6667, 0.3333, 0.5369], ["N", 0.8333, 0.6667, 0.5369], ["N", 0.8333, 0.1667, 0.5369], ["Ga", 0.0, 0.5, 0.4946], ["Ga", 0.1667, 0.8333, 0.4946], ["Ga", 0.0, 0.0, 0.4946], ["Ga", 0.1667, 0.3333, 0.4946], ["Ga", 0.3333, 0.6667, 0.4946], ["Ga", 0.3333, 0.1667, 0.4946], ["Ga", 0.5, 0.5, 0.4946], ["Ga", 0.6667, 0.8333, 0.4946], ["Ga", 0.5, 0.0, 0.4946], ["Ga", 0.6667, 0.3333, 0.4946], ["Ga", 0.8333, 0.6667, 0.4946], ["Ga", 0.8333, 0.1667, 0.4946], ["N", 0.1667, 0.6667, 0.4807], ["N", 0.3333, 1.0, 0.4807], ["N", 0.1667, 0.1667, 0.4807], ["N", 0.3333, 0.5, 0.4807], ["N", 0.5, 0.8333, 0.4807], ["N", 0.5, 0.3333, 0.4807], ["N", 0.6667, 0.6667, 0.4807], ["N", 0.8333, 1.0, 0.4807], ["N", 0.6667, 0.1667, 0.4807], ["N", 0.8333, 0.5, 0.4807], ["N", 0.0, 0.8333, 0.4807], ["N", 1.0, 0.3333, 0.4807], ["Ga", 0.1667, 0.6667, 0.4384], ["Ga", 0.3333, 1.0, 0.4384], ["Ga", 0.1667, 0.1667, 0.4384], ["Ga", 0.3333, 0.5, 0.4384], ["Ga", 0.5, 0.8333, 0.4384], ["Ga", 0.5, 0.3333, 0.4384], ["Ga", 0.6667, 0.6667, 0.4384], ["Ga", 0.8333, 1.0, 0.4384], ["Ga", 0.6667, 0.1667, 0.4384], ["Ga", 0.8333, 0.5, 0.4384], ["Ga", 0.0, 0.8333, 0.4384], ["Ga", 1.0, 0.3333, 0.4384], ["N", 0.0, 0.5, 0.4246], ["N", 0.1667, 0.8333, 0.4246], ["N", 0.0, 0.0, 0.4246], ["N", 0.1667, 0.3333, 0.4246], ["N", 0.3333, 0.6667, 0.4246], ["N", 0.3333, 0.1667, 0.4246], ["N", 0.5, 0.5, 0.4246], ["N", 0.6667, 0.8333, 0.4246], ["N", 0.5, 0.0, 0.4246], ["N", 0.6667, 0.3333, 0.4246], ["N", 0.8333, 0.6667, 0.4246], ["N", 0.8333, 0.1667, 0.4246], ["Ga", 0.0, 0.5, 0.3822], ["Ga", 0.1667, 0.8333, 0.3822], ["Ga", 0.0, 0.0, 0.3822], ["Ga", 0.1667, 0.3333, 0.3822], ["Ga", 0.3333, 0.6667, 0.3822], ["Ga", 0.3333, 0.1667, 0.3822], ["Ga", 0.5, 0.5, 0.3822], ["Ga", 0.6667, 0.8333, 0.3822], ["Ga", 0.5, 0.0, 0.3822], ["Ga", 0.6667, 0.3333, 0.3822], ["Ga", 0.8333, 0.6667, 0.3822], ["Ga", 0.8333, 0.1667, 0.3822], ["N", 0.1667, 0.6667, 0.3684], ["N", 0.3333, 1.0, 0.3684], ["N", 0.1667, 0.1667, 0.3684], ["N", 0.3333, 0.5, 0.3684], ["N", 0.5, 0.8333, 0.3684], ["N", 0.5, 0.3333, 0.3684], ["N", 0.6667, 0.6667, 0.3684], ["N", 0.8333, 1.0, 0.3684], ["N", 0.6667, 0.1667, 0.3684], ["N", 0.8333, 0.5, 0.3684], ["N", 0.0, 0.8333, 0.3684], ["N", 1.0, 0.3333, 0.3684], ["H", 0.3333, 1.0, 0.3463], ["H", 0.1667, 0.1667, 0.3463], ["H", 0.3333, 0.5, 0.3463], ["H", 0.5, 0.8333, 0.3463], ["H", 0.6667, 0.6667, 0.3463], ["H", 0.6667, 0.1667, 0.3463], ["H", 0.8333, 0.5, 0.3463], ["H", 0.0, 0.8333, 0.3463], ["H", 1.0, 0.3333, 0.3463], ["Ga", 0.998, 0.5049, 0.0013], ["Ga", 0.1623, 0.8348, 0.0025], ["Ga", 0.9945, 0.9951, 0.9997], ["Ga", 0.1627, 0.3312, 0.0007], ["Ga", 0.3288, 0.6687, 0.9999], ["Ga", 0.3244, 0.1607, 0.9982], ["Ga", 0.4939, 0.4952, 0.0002], ["Ga", 0.6651, 0.8329, 0.0008], ["Ga", 0.4958, 0.9979, 0.9987], ["Ga", 0.6689, 0.3324, 0.9991], ["Ga", 0.8241, 0.6629, 0.0034], ["Ga", 0.8286, 0.1651, 0.9996], ["N", 0.1643, 0.6681, 0.0153], ["N", 0.3329, 0.002, 0.0139], ["N", 0.1612, 0.163, 0.0141], ["N", 0.3297, 0.5011, 0.0135], ["N", 0.4978, 0.8332, 0.0132], ["N", 0.4969, 0.3284, 0.0118], ["N", 0.6565, 0.6629, 0.0152], ["N", 0.8312, 0.0007, 0.014], ["N", 0.6623, 0.1636, 0.0135], ["N", 0.8298, 0.498, 0.0154], ["N", 0.9921, 0.8298, 0.015], ["N", 0.9958, 0.3343, 0.0127], ["Ga", 0.1667, 0.6668, 0.0568], ["Ga", 0.3344, 0.0013, 0.056], ["Ga", 0.1663, 0.1659, 0.056], ["Ga", 0.3332, 0.5006, 0.056], ["Ga", 0.4997, 0.8336, 0.0557], ["Ga", 0.4997, 0.3323, 0.0552], ["Ga", 0.6648, 0.6662, 0.0568], ["Ga", 0.8336, 0.0004, 0.0561], ["Ga", 0.666, 0.1661, 0.0557], ["Ga", 0.8329, 0.4992, 0.0569], ["Ga", 0.9991, 0.8334, 0.0568], ["Ga", 0.9994, 0.3333, 0.0558], ["N", 0.0, 0.5, 0.07], ["N", 0.1667, 0.8333, 0.07], ["N", 0.0, 0.0, 0.07], ["N", 0.1667, 0.3333, 0.07], ["N", 0.3333, 0.6667, 0.07], ["N", 0.3333, 0.1667, 0.07], ["N", 0.5, 0.5, 0.07], ["N", 0.6667, 0.8333, 0.07], ["N", 0.5, 0.0, 0.07], ["N", 0.6667, 0.3333, 0.07], ["N", 0.8333, 0.6667, 0.07], ["N", 0.8333, 0.1667, 0.07], ["Ga", 0.0, 0.5, 0.1124], ["Ga", 0.1667, 0.8333, 0.1124], ["Ga", 0.0, 0.0, 0.1124], ["Ga", 0.1667, 0.3333, 0.1124], ["Ga", 0.3333, 0.6667, 0.1124], ["Ga", 0.3333, 0.1667, 0.1124], ["Ga", 0.5, 0.5, 0.1124], ["Ga", 0.6667, 0.8333, 0.1124], ["Ga", 0.5, 0.0, 0.1124], ["Ga", 0.6667, 0.3333, 0.1124], ["Ga", 0.8333, 0.6667, 0.1124], ["Ga", 0.8333, 0.1667, 0.1124], ["N", 0.1667, 0.6667, 0.1262], ["N", 0.3333, 1.0, 0.1262], ["N", 0.1667, 0.1667, 0.1262], ["N", 0.3333, 0.5, 0.1262], ["N", 0.5, 0.8333, 0.1262], ["N", 0.5, 0.3333, 0.1262], ["N", 0.6667, 0.6667, 0.1262], ["N", 0.8333, 1.0, 0.1262], ["N", 0.6667, 0.1667, 0.1262], ["N", 0.8333, 0.5, 0.1262], ["N", 0.0, 0.8333, 0.1262], ["N", 1.0, 0.3333, 0.1262], ["Ga", 0.1667, 0.6667, 0.1686], ["Ga", 0.3333, 1.0, 0.1686], ["Ga", 0.1667, 0.1667, 0.1686], ["Ga", 0.3333, 0.5, 0.1686], ["Ga", 0.5, 0.8333, 0.1686], ["Ga", 0.5, 0.3333, 0.1686], ["Ga", 0.6667, 0.6667, 0.1686], ["Ga", 0.8333, 1.0, 0.1686], ["Ga", 0.6667, 0.1667, 0.1686], ["Ga", 0.8333, 0.5, 0.1686], ["Ga", 0.0, 0.8333, 0.1686], ["Ga", 1.0, 0.3333, 0.1686], ["N", 0.0, 0.5, 0.1824], ["N", 0.1667, 0.8333, 0.1824], ["N", 0.0, 0.0, 0.1824], ["N", 0.1667, 0.3333, 0.1824], ["N", 0.3333, 0.6667, 0.1824], ["N", 0.3333, 0.1667, 0.1824], ["N", 0.5, 0.5, 0.1824], ["N", 0.6667, 0.8333, 0.1824], ["N", 0.5, 0.0, 0.1824], ["N", 0.6667, 0.3333, 0.1824], ["N", 0.8333, 0.6667, 0.1824], ["N", 0.8333, 0.1667, 0.1824], ["Ga", 0.0, 0.5, 0.2247], ["Ga", 0.1667, 0.8333, 0.2247], ["Ga", 0.0, 0.0, 0.2247], ["Ga", 0.1667, 0.3333, 0.2247], ["Ga", 0.3333, 0.6667, 0.2247], ["Ga", 0.3333, 0.1667, 0.2247], ["Ga", 0.5, 0.5, 0.2247], ["Ga", 0.6667, 0.8333, 0.2247], ["Ga", 0.5, 0.0, 0.2247], ["Ga", 0.6667, 0.3333, 0.2247], ["Ga", 0.8333, 0.6667, 0.2247], ["Ga", 0.8333, 0.1667, 0.2247], ["N", 0.1667, 0.6667, 0.2386], ["N", 0.3333, 1.0, 0.2386], ["N", 0.1667, 0.1667, 0.2386], ["N", 0.3333, 0.5, 0.2386], ["N", 0.5, 0.8333, 0.2386], ["N", 0.5, 0.3333, 0.2386], ["N", 0.6667, 0.6667, 0.2386], ["N", 0.8333, 1.0, 0.2386], ["N", 0.6667, 0.1667, 0.2386], ["N", 0.8333, 0.5, 0.2386], ["N", 0.0, 0.8333, 0.2386], ["N", 1.0, 0.3333, 0.2386], ["H", 0.3333, 1.0, 0.2606], ["H", 0.1667, 0.1667, 0.2606], ["H", 0.3333, 0.5, 0.2606], ["H", 0.5, 0.8333, 0.2606], ["H", 0.6667, 0.6667, 0.2606], ["H", 0.6667, 0.1667, 0.2606], ["H", 0.8333, 0.5, 0.2606], ["H", 0.0, 0.8333, 0.2606], ["H", 1.0, 0.3333, 0.2606], ["Hf", 0.7108, 0.4221, 0.8803], ["Ti", 0.6083, 0.6106, 0.8374], ["O", 0.3031, 0.6931, 0.9611], ["Ti", 0.8548, 0.9905, 0.6648], ["O", 0.8993, 0.5017, 0.8089], ["O", 0.6284, 0.9368, 0.9165], ["O", 0.9937, 0.1448, 0.6904], ["O", 0.9263, 0.8921, 0.746], ["O", 0.171, 0.3376, 0.6458], ["O", 0.5639, 0.2122, 0.8414], ["O", 0.6642, 0.477, 0.8385], ["O", 0.7799, 0.0842, 0.7448], ["O", 0.5499, 0.0384, 0.7841], ["O", 0.6743, 0.3312, 0.6452], ["O", 0.586, 0.1556, 0.9099], ["O", 0.525, 0.0389, 0.7067], ["Hf", 0.135, 0.209, 0.8769], ["O", 0.6965, 0.8314, 0.646], ["O", 0.1713, 0.6201, 0.8535], ["O", 0.0296, 0.0812, 0.9126], ["Hf", 0.8446, 0.0105, 0.933], ["O", 0.1268, 0.3783, 0.8658], ["O", 0.083, 0.7673, 0.832], ["Ti", 0.1722, 0.708, 0.9418], ["Ti", 0.753, 0.235, 0.9299], ["O", 0.6442, 0.7849, 0.7419], ["O", 0.7097, 0.9819, 0.6932], ["O", 0.8429, 0.173, 0.9029], ["O", 0.0406, 0.6821, 0.7697], ["O", 0.1807, 0.3325, 0.9614], ["Ti", 0.7125, 0.1423, 0.7119], ["O", 0.7257, 0.5699, 0.9114], ["Ti", 0.3302, 0.0098, 0.7194], ["O", 0.3225, 0.174, 0.6443], ["O", 0.6403, 0.3183, 0.7826], ["Hf", 0.194, 0.1601, 0.6729], ["O", 0.7791, 0.8263, 0.9096], ["O", 0.7773, 0.6008, 0.7491], ["O", 0.7357, 0.7444, 0.8601], ["O", 0.2086, 0.9058, 0.7476], ["O", 0.5119, 0.9706, 0.6458], ["Hf", 0.1869, 0.8375, 0.794], ["O", 0.8303, 0.3019, 0.6894], ["O", 0.8201, 0.1514, 0.9591], ["O", 0.4976, 0.0019, 0.9587], ["O", 0.9617, 0.1081, 0.853], ["Ti", 0.8016, 0.9259, 0.7288], ["O", 0.2746, 0.1409, 0.9024], ["Hf", 0.6273, 0.6552, 0.9366], ["O", 0.3126, 0.353, 0.6915], ["Ti", 0.9926, 0.5724, 0.8413], ["O", 0.3532, 0.9996, 0.8586], ["O", 0.9776, 0.7266, 0.9257], ["O", 0.8358, 0.3672, 0.8561], ["O", 0.4053, 0.806, 0.8837], ["Ti", 0.4453, 0.03, 0.8194], ["O", 0.3066, 0.8205, 0.6977], ["O", 0.6868, 0.8271, 0.9614], ["Ti", 0.8921, 0.7559, 0.8906], ["Ti", 0.3941, 0.1877, 0.8696], ["Ti", 0.3363, 0.5048, 0.6736], ["O", 0.0063, 0.5595, 0.962], ["O", 0.9865, 0.485, 0.6483], ["Ti", 0.6504, 0.647, 0.7636], ["O", 0.7262, 0.3473, 0.9606], ["O", 0.2842, 0.2266, 0.8493], ["O", 0.4905, 0.6685, 0.6904], ["O", 0.1387, 0.7916, 0.6451], ["O", 0.8599, 0.1474, 0.6448], ["O", 0.9832, 0.6367, 0.6998], ["O", 0.2903, 0.156, 0.9578], ["O", 0.2706, 0.3826, 0.9064], ["O", 0.648, 0.6815, 0.8016], ["Hf", 0.8007, 0.4645, 0.6719], ["O", 0.3245, 0.6714, 0.6495], ["Hf", 0.5974, 0.8154, 0.8795], ["O", 0.7635, 0.6145, 0.9653], ["O", 0.5144, 0.3508, 0.8876], ["Hf", 0.6603, 0.6551, 0.6739], ["Hf", 0.0062, 0.3182, 0.6711], ["O", 0.2034, 0.018, 0.6969], ["Ti", 0.7099, 0.171, 0.7741], ["O", 0.5082, 0.4783, 0.7567], ["Hf", 0.9841, 0.7434, 0.7369], ["Hf", 0.492, 0.8644, 0.6794], ["Ti", 0.8489, 0.5451, 0.9416], ["Hf", 0.2234, 0.8113, 0.8731], ["O", 0.8952, 0.6136, 0.8699], ["O", 0.3131, 0.0448, 0.8019], ["O", 0.7895, 0.2188, 0.8101], ["Ti", 0.7204, 0.3562, 0.8179], ["O", 0.6626, 0.4886, 0.6977], ["O", 0.8215, 0.8357, 0.6932], ["O", 0.1695, 0.625, 0.9076], ["O", 0.4721, 0.4775, 0.9586], ["O", 0.1655, 0.4933, 0.6893], ["O", 0.2764, 0.8941, 0.9165], ["Hf", 0.1517, 0.6743, 0.6738], ["Ti", 0.3093, 0.3269, 0.9403], ["O", 0.0132, 0.0106, 0.6461], ["O", 0.4602, 0.6224, 0.8538], ["Hf", 0.5964, 0.3719, 0.7403], ["O", 0.7966, 0.6257, 0.6479], ["O", 0.4311, 0.1941, 0.7307], ["Ti", 0.4806, 0.9679, 0.9212], ["O", 0.8351, 0.4099, 0.9129], ["O", 0.1647, 0.8588, 0.9636], ["O", 0.345, 0.8382, 0.813], ["O", 0.4917, 0.5273, 0.6469], ["O", 0.9825, 0.9781, 0.9601], ["Hf", 0.2813, 0.5539, 0.8828], ["O", 0.0716, 0.8848, 0.8849], ["Hf", 0.8284, 0.1687, 0.8565], ["O", 0.4869, 0.6442, 0.9094], ["O", 0.6602, 0.9858, 0.8549], ["O", 0.7134, 0.27, 0.7379], ["Hf", 0.1426, 0.9831, 0.9307]]}, "structure_after_r2scan": {"lattice_angstrom": [[9.567, 5.524, 0.0], [-9.567, 5.524, 0.0], [0.0, 0.0, 46.226]], "sites_fractional": [["Ga", 0.0012, 0.5006, 0.6066], ["Ga", 0.1673, 0.8318, 0.6073], ["Ga", 0.0057, 0.0011, 0.6055], ["Ga", 0.1703, 0.3335, 0.6054], ["Ga", 0.3354, 0.6688, 0.6084], ["Ga", 0.337, 0.1673, 0.606], ["Ga", 0.5007, 0.5002, 0.6075], ["Ga", 0.6701, 0.8321, 0.6058], ["Ga", 0.5025, 0.9974, 0.608], ["Ga", 0.667, 0.3314, 0.6068], ["Ga", 0.8334, 0.6637, 0.6077], ["Ga", 0.8345, 0.164, 0.6057], ["N", 0.1687, 0.6649, 0.5931], ["N", 0.3359, 0.9983, 0.5937], ["N", 0.1692, 0.1674, 0.5919], ["N", 0.3356, 0.5025, 0.5933], ["N", 0.5025, 0.8307, 0.5933], ["N", 0.5031, 0.336, 0.593], ["N", 0.6687, 0.6648, 0.5931], ["N", 0.8365, 0.9986, 0.5923], ["N", 0.6677, 0.1645, 0.5933], ["N", 0.8356, 0.4999, 0.593], ["N", 0.9993, 0.831, 0.5935], ["N", 0.0015, 0.3338, 0.5932], ["Ga", 0.1673, 0.6663, 0.5511], ["Ga", 0.3338, 0.9995, 0.5513], ["Ga", 0.167, 0.1669, 0.5503], ["Ga", 0.3341, 0.5012, 0.5511], ["Ga", 0.4999, 0.8327, 0.5511], ["Ga", 0.5006, 0.3343, 0.5509], ["Ga", 0.667, 0.6662, 0.551], ["Ga", 0.8337, 0.9997, 0.5504], ["Ga", 0.6663, 0.1661, 0.551], ["Ga", 0.8337, 0.5003, 0.5509], ["Ga", 0.9996, 0.8325, 0.5511], ["Ga", 0.0003, 0.3338, 0.5508], ["N", 0.0, 0.5, 0.5369], ["N", 0.1667, 0.8333, 0.5369], ["N", 0.0, 0.0, 0.5369], ["N", 0.1667, 0.3333, 0.5369], ["N", 0.3333, 0.6667, 0.5369], ["N", 0.3333, 0.1667, 0.5369], ["N", 0.5, 0.5, 0.5369], ["N", 0.6667, 0.8333, 0.5369], ["N", 0.5, 0.0, 0.5369], ["N", 0.6667, 0.3333, 0.5369], ["N", 0.8333, 0.6667, 0.5369], ["N", 0.8333, 0.1667, 0.5369], ["Ga", 0.0, 0.5, 0.4946], ["Ga", 0.1667, 0.8333, 0.4946], ["Ga", 0.0, 0.0, 0.4946], ["Ga", 0.1667, 0.3333, 0.4946], ["Ga", 0.3333, 0.6667, 0.4946], ["Ga", 0.3333, 0.1667, 0.4946], ["Ga", 0.5, 0.5, 0.4946], ["Ga", 0.6667, 0.8333, 0.4946], ["Ga", 0.5, 0.0, 0.4946], ["Ga", 0.6667, 0.3333, 0.4946], ["Ga", 0.8333, 0.6667, 0.4946], ["Ga", 0.8333, 0.1667, 0.4946], ["N", 0.1667, 0.6667, 0.4807], ["N", 0.3333, 1.0, 0.4807], ["N", 0.1667, 0.1667, 0.4807], ["N", 0.3333, 0.5, 0.4807], ["N", 0.5, 0.8333, 0.4807], ["N", 0.5, 0.3333, 0.4807], ["N", 0.6667, 0.6667, 0.4807], ["N", 0.8333, 1.0, 0.4807], ["N", 0.6667, 0.1667, 0.4807], ["N", 0.8333, 0.5, 0.4807], ["N", 0.0, 0.8333, 0.4807], ["N", 1.0, 0.3333, 0.4807], ["Ga", 0.1667, 0.6667, 0.4384], ["Ga", 0.3333, 1.0, 0.4384], ["Ga", 0.1667, 0.1667, 0.4384], ["Ga", 0.3333, 0.5, 0.4384], ["Ga", 0.5, 0.8333, 0.4384], ["Ga", 0.5, 0.3333, 0.4384], ["Ga", 0.6667, 0.6667, 0.4384], ["Ga", 0.8333, 1.0, 0.4384], ["Ga", 0.6667, 0.1667, 0.4384], ["Ga", 0.8333, 0.5, 0.4384], ["Ga", 0.0, 0.8333, 0.4384], ["Ga", 1.0, 0.3333, 0.4384], ["N", 0.0, 0.5, 0.4246], ["N", 0.1667, 0.8333, 0.4246], ["N", 0.0, 0.0, 0.4246], ["N", 0.1667, 0.3333, 0.4246], ["N", 0.3333, 0.6667, 0.4246], ["N", 0.3333, 0.1667, 0.4246], ["N", 0.5, 0.5, 0.4246], ["N", 0.6667, 0.8333, 0.4246], ["N", 0.5, 0.0, 0.4246], ["N", 0.6667, 0.3333, 0.4246], ["N", 0.8333, 0.6667, 0.4246], ["N", 0.8333, 0.1667, 0.4246], ["Ga", 0.0, 0.5, 0.3822], ["Ga", 0.1667, 0.8333, 0.3822], ["Ga", 0.0, 0.0, 0.3822], ["Ga", 0.1667, 0.3333, 0.3822], ["Ga", 0.3333, 0.6667, 0.3822], ["Ga", 0.3333, 0.1667, 0.3822], ["Ga", 0.5, 0.5, 0.3822], ["Ga", 0.6667, 0.8333, 0.3822], ["Ga", 0.5, 0.0, 0.3822], ["Ga", 0.6667, 0.3333, 0.3822], ["Ga", 0.8333, 0.6667, 0.3822], ["Ga", 0.8333, 0.1667, 0.3822], ["N", 0.1667, 0.6667, 0.3684], ["N", 0.3333, 1.0, 0.3684], ["N", 0.1667, 0.1667, 0.3684], ["N", 0.3333, 0.5, 0.3684], ["N", 0.5, 0.8333, 0.3684], ["N", 0.5, 0.3333, 0.3684], ["N", 0.6667, 0.6667, 0.3684], ["N", 0.8333, 1.0, 0.3684], ["N", 0.6667, 0.1667, 0.3684], ["N", 0.8333, 0.5, 0.3684], ["N", 0.0, 0.8333, 0.3684], ["N", 1.0, 0.3333, 0.3684], ["H", 0.3333, 1.0, 0.3463], ["H", 0.1667, 0.1667, 0.3463], ["H", 0.3333, 0.5, 0.3463], ["H", 0.5, 0.8333, 0.3463], ["H", 0.6667, 0.6667, 0.3463], ["H", 0.6667, 0.1667, 0.3463], ["H", 0.8333, 0.5, 0.3463], ["H", 0.0, 0.8333, 0.3463], ["H", 1.0, 0.3333, 0.3463], ["Ga", 0.0006, 0.5078, 0.0009], ["Ga", 0.1646, 0.8371, 0.0023], ["Ga", 0.997, 0.9976, 0.9998], ["Ga", 0.1654, 0.3333, 0.0004], ["Ga", 0.331, 0.6709, 0.0], ["Ga", 0.3274, 0.1636, 0.9985], ["Ga", 0.4962, 0.4982, 0.9997], ["Ga", 0.6674, 0.8352, 0.0003], ["Ga", 0.4982, 0.0, 0.9993], ["Ga", 0.6718, 0.3354, 0.9988], ["Ga", 0.8263, 0.6651, 0.0029], ["Ga", 0.8308, 0.1674, 0.9996], ["N", 0.1664, 0.6704, 0.0153], ["N", 0.335, 0.0041, 0.0141], ["N", 0.1636, 0.1654, 0.0141], ["N", 0.332, 0.5029, 0.0134], ["N", 0.5002, 0.8351, 0.0134], ["N", 0.4996, 0.3315, 0.0117], ["N", 0.6589, 0.665, 0.0148], ["N", 0.8333, 0.003, 0.0139], ["N", 0.6651, 0.1667, 0.0134], ["N", 0.8324, 0.5007, 0.0151], ["N", 0.9943, 0.8318, 0.0148], ["N", 0.9986, 0.3369, 0.0124], ["Ga", 0.1667, 0.667, 0.0567], ["Ga", 0.3345, 0.0014, 0.0561], ["Ga", 0.1664, 0.1662, 0.056], ["Ga", 0.3335, 0.5009, 0.0558], ["Ga", 0.5001, 0.8338, 0.0558], ["Ga", 0.5001, 0.3327, 0.0551], ["Ga", 0.665, 0.6664, 0.0566], ["Ga", 0.8336, 0.0005, 0.056], ["Ga", 0.6663, 0.1666, 0.0557], ["Ga", 0.8332, 0.4996, 0.0567], ["Ga", 0.9993, 0.8335, 0.0566], ["Ga", 0.9997, 0.3337, 0.0556], ["N", 0.0, 0.5, 0.07], ["N", 0.1667, 0.8333, 0.07], ["N", 0.0, 0.0, 0.07], ["N", 0.1667, 0.3333, 0.07], ["N", 0.3333, 0.6667, 0.07], ["N", 0.3333, 0.1667, 0.07], ["N", 0.5, 0.5, 0.07], ["N", 0.6667, 0.8333, 0.07], ["N", 0.5, 0.0, 0.07], ["N", 0.6667, 0.3333, 0.07], ["N", 0.8333, 0.6667, 0.07], ["N", 0.8333, 0.1667, 0.07], ["Ga", 0.0, 0.5, 0.1124], ["Ga", 0.1667, 0.8333, 0.1124], ["Ga", 0.0, 0.0, 0.1124], ["Ga", 0.1667, 0.3333, 0.1124], ["Ga", 0.3333, 0.6667, 0.1124], ["Ga", 0.3333, 0.1667, 0.1124], ["Ga", 0.5, 0.5, 0.1124], ["Ga", 0.6667, 0.8333, 0.1124], ["Ga", 0.5, 0.0, 0.1124], ["Ga", 0.6667, 0.3333, 0.1124], ["Ga", 0.8333, 0.6667, 0.1124], ["Ga", 0.8333, 0.1667, 0.1124], ["N", 0.1667, 0.6667, 0.1262], ["N", 0.3333, 1.0, 0.1262], ["N", 0.1667, 0.1667, 0.1262], ["N", 0.3333, 0.5, 0.1262], ["N", 0.5, 0.8333, 0.1262], ["N", 0.5, 0.3333, 0.1262], ["N", 0.6667, 0.6667, 0.1262], ["N", 0.8333, 1.0, 0.1262], ["N", 0.6667, 0.1667, 0.1262], ["N", 0.8333, 0.5, 0.1262], ["N", 0.0, 0.8333, 0.1262], ["N", 1.0, 0.3333, 0.1262], ["Ga", 0.1667, 0.6667, 0.1686], ["Ga", 0.3333, 1.0, 0.1686], ["Ga", 0.1667, 0.1667, 0.1686], ["Ga", 0.3333, 0.5, 0.1686], ["Ga", 0.5, 0.8333, 0.1686], ["Ga", 0.5, 0.3333, 0.1686], ["Ga", 0.6667, 0.6667, 0.1686], ["Ga", 0.8333, 1.0, 0.1686], ["Ga", 0.6667, 0.1667, 0.1686], ["Ga", 0.8333, 0.5, 0.1686], ["Ga", 0.0, 0.8333, 0.1686], ["Ga", 1.0, 0.3333, 0.1686], ["N", 0.0, 0.5, 0.1824], ["N", 0.1667, 0.8333, 0.1824], ["N", 0.0, 0.0, 0.1824], ["N", 0.1667, 0.3333, 0.1824], ["N", 0.3333, 0.6667, 0.1824], ["N", 0.3333, 0.1667, 0.1824], ["N", 0.5, 0.5, 0.1824], ["N", 0.6667, 0.8333, 0.1824], ["N", 0.5, 0.0, 0.1824], ["N", 0.6667, 0.3333, 0.1824], ["N", 0.8333, 0.6667, 0.1824], ["N", 0.8333, 0.1667, 0.1824], ["Ga", 0.0, 0.5, 0.2247], ["Ga", 0.1667, 0.8333, 0.2247], ["Ga", 0.0, 0.0, 0.2247], ["Ga", 0.1667, 0.3333, 0.2247], ["Ga", 0.3333, 0.6667, 0.2247], ["Ga", 0.3333, 0.1667, 0.2247], ["Ga", 0.5, 0.5, 0.2247], ["Ga", 0.6667, 0.8333, 0.2247], ["Ga", 0.5, 0.0, 0.2247], ["Ga", 0.6667, 0.3333, 0.2247], ["Ga", 0.8333, 0.6667, 0.2247], ["Ga", 0.8333, 0.1667, 0.2247], ["N", 0.1667, 0.6667, 0.2386], ["N", 0.3333, 1.0, 0.2386], ["N", 0.1667, 0.1667, 0.2386], ["N", 0.3333, 0.5, 0.2386], ["N", 0.5, 0.8333, 0.2386], ["N", 0.5, 0.3333, 0.2386], ["N", 0.6667, 0.6667, 0.2386], ["N", 0.8333, 1.0, 0.2386], ["N", 0.6667, 0.1667, 0.2386], ["N", 0.8333, 0.5, 0.2386], ["N", 0.0, 0.8333, 0.2386], ["N", 1.0, 0.3333, 0.2386], ["H", 0.3333, 1.0, 0.2606], ["H", 0.1667, 0.1667, 0.2606], ["H", 0.3333, 0.5, 0.2606], ["H", 0.5, 0.8333, 0.2606], ["H", 0.6667, 0.6667, 0.2606], ["H", 0.6667, 0.1667, 0.2606], ["H", 0.8333, 0.5, 0.2606], ["H", 0.0, 0.8333, 0.2606], ["H", 1.0, 0.3333, 0.2606], ["Hf", 0.7207, 0.4325, 0.8789], ["Ti", 0.6255, 0.6282, 0.8356], ["O", 0.3069, 0.6939, 0.9613], ["Ti", 0.8624, 0.9962, 0.6651], ["O", 0.9014, 0.5203, 0.808], ["O", 0.6377, 0.9419, 0.916], ["O", 0.0037, 0.1533, 0.6904], ["O", 0.9078, 0.8586, 0.7486], ["O", 0.1772, 0.3425, 0.6459], ["O", 0.5915, 0.2287, 0.8449], ["O", 0.6691, 0.4873, 0.8382], ["O", 0.794, 0.0894, 0.7451], ["O", 0.5732, 0.035, 0.7863], ["O", 0.6815, 0.3382, 0.6457], ["O", 0.5898, 0.1558, 0.9111], ["O", 0.5348, 0.046, 0.7081], ["Hf", 0.1461, 0.2157, 0.8767], ["O", 0.7063, 0.8388, 0.6459], ["O", 0.1768, 0.6263, 0.8535], ["O", 0.0397, 0.0897, 0.9127], ["Hf", 0.8542, 0.0181, 0.9327], ["O", 0.1415, 0.3854, 0.8649], ["O", 0.1041, 0.7861, 0.8314], ["Ti", 0.1788, 0.711, 0.9415], ["Ti", 0.758, 0.2402, 0.93], ["O", 0.6501, 0.7903, 0.7415], ["O", 0.7181, 0.9889, 0.6938], ["O", 0.8501, 0.1808, 0.9029], ["O", 0.0851, 0.6864, 0.7703], ["O", 0.1874, 0.3354, 0.9611], ["Ti", 0.7234, 0.1497, 0.7128], ["O", 0.7373, 0.5801, 0.9103], ["Ti", 0.342, 0.0236, 0.7208], ["O", 0.3292, 0.1796, 0.6444], ["O", 0.6424, 0.3135, 0.7838], ["Hf", 0.2026, 0.1686, 0.6731], ["O", 0.7915, 0.8351, 0.9097], ["O", 0.805, 0.589, 0.7514], ["O", 0.747, 0.7573, 0.8598], ["O", 0.222, 0.9233, 0.7497], ["O", 0.518, 0.9749, 0.6464], ["Hf", 0.2195, 0.8508, 0.7953], ["O", 0.8391, 0.3097, 0.6902], ["O", 0.8246, 0.1554, 0.9591], ["O", 0.5026, 0.0005, 0.9595], ["O", 0.968, 0.1146, 0.8539], ["Ti", 0.8078, 0.9268, 0.7292], ["O", 0.2854, 0.15, 0.9036], ["Hf", 0.6357, 0.661, 0.9358], ["O", 0.3222, 0.3608, 0.6915], ["Ti", 0.0025, 0.5866, 0.8403], ["O", 0.375, 0.0117, 0.861], ["O", 0.9882, 0.7298, 0.9249], ["O", 0.858, 0.3873, 0.8553], ["O", 0.4142, 0.8091, 0.8829], ["Ti", 0.4772, 0.0367, 0.8232], ["O", 0.3144, 0.8274, 0.6982], ["O", 0.6914, 0.8306, 0.9611], ["Ti", 0.904, 0.7662, 0.8906], ["Ti", 0.407, 0.1952, 0.8714], ["Ti", 0.3437, 0.5121, 0.6738], ["O", 0.0111, 0.5627, 0.9617], ["O", 0.9929, 0.4909, 0.6482], ["Ti", 0.6982, 0.6742, 0.7631], ["O", 0.7309, 0.3531, 0.9604], ["O", 0.2966, 0.2306, 0.8501], ["O", 0.499, 0.6772, 0.6901], ["O", 0.1458, 0.7989, 0.6455], ["O", 0.8662, 0.154, 0.645], ["O", 0.9958, 0.6397, 0.7009], ["O", 0.2975, 0.1601, 0.9583], ["O", 0.2818, 0.3906, 0.9063], ["O", 0.6881, 0.7084, 0.8005], ["Hf", 0.8091, 0.4716, 0.6722], ["O", 0.3286, 0.6745, 0.6493], ["Hf", 0.6074, 0.8254, 0.8786], ["O", 0.7714, 0.6215, 0.9646], ["O", 0.5269, 0.3564, 0.8897], ["Hf", 0.6681, 0.661, 0.6743], ["Hf", 0.0129, 0.3244, 0.6711], ["O", 0.2161, 0.0319, 0.698], ["Ti", 0.7249, 0.1749, 0.775], ["O", 0.5463, 0.5064, 0.7577], ["Hf", 0.003, 0.7346, 0.7395], ["Hf", 0.5007, 0.8732, 0.6805], ["Ti", 0.8548, 0.5498, 0.9408], ["Hf", 0.2363, 0.8202, 0.8728], ["O", 0.9053, 0.6277, 0.8682], ["O", 0.3513, 0.0566, 0.8041], ["O", 0.8079, 0.2337, 0.8105], ["Ti", 0.7338, 0.3666, 0.8178], ["O", 0.6763, 0.5011, 0.6984], ["O", 0.83, 0.8442, 0.6932], ["O", 0.1821, 0.6297, 0.9075], ["O", 0.4792, 0.4844, 0.9582], ["O", 0.1728, 0.4991, 0.6892], ["O", 0.2844, 0.8969, 0.9166], ["Hf", 0.1617, 0.6816, 0.6738], ["Ti", 0.3166, 0.331, 0.9399], ["O", 0.0201, 0.0171, 0.6462], ["O", 0.4746, 0.6353, 0.8518], ["Hf", 0.6138, 0.3835, 0.7425], ["O", 0.8047, 0.6324, 0.6481], ["O", 0.4449, 0.2052, 0.7324], ["Ti", 0.4877, 0.9694, 0.9219], ["O", 0.8381, 0.4145, 0.9122], ["O", 0.1712, 0.8623, 0.9635], ["O", 0.3679, 0.8454, 0.8173], ["O", 0.4998, 0.5344, 0.647], ["O", 0.9891, 0.983, 0.9601], ["Hf", 0.2934, 0.5616, 0.8821], ["O", 0.0845, 0.894, 0.885], ["Hf", 0.8399, 0.1816, 0.8568], ["O", 0.4994, 0.6517, 0.9078], ["O", 0.6659, 0.0004, 0.8544], ["O", 0.7281, 0.2763, 0.7393], ["Hf", 0.1517, 0.9895, 0.9313]]}, "definitions": "The barrier for holes is the channel's valence edge less the insulator's, and that for electrons is the insulator's conduction edge less the channel's. By our own rule, the glass's valence edge passes over one filled level for every 20 anions, which in oxides usually puts it 0.2 to 0.7 eV under the highest, and with nitrogen can put it further. Its conduction edge passes over up to as many empty levels that are spread over fewer than ten atoms.", "run_times": ["r²SCAN and HSE06 on the channel's crystal (4 atoms): 11 s on 16 vCPUs (Intel Xeon).", "melt, quench and vibrations of the glass with PET-MAD, 6 runs (102 atoms): 2,140 to 2,190 s each on 4 vCPUs (AMD EPYC).", "r²SCAN relaxation of the glass in the DFT code, 6 runs (102 atoms): 198 to 529 s each on 16 vCPUs (AMD EPYC, Intel Xeon).", "levels of the glass in the DFT code, once with HSE06 and twice with dielectric-dependent PBE0, 6 runs (102 atoms): 435 to 1,007 s each on 16 vCPUs (AMD EPYC, Intel Xeon).", "melt and quench of the insulator on the channel with PET-MAD, 10 runs (285 atoms): 723 to 2,767 s each on 16 vCPUs (AMD EPYC, Intel Xeon).", "r²SCAN relaxation of the stack in the DFT code, 10 runs (375 atoms): 566 to 1,362 s each on 16 vCPUs (AMD EPYC, Intel Xeon)."]}